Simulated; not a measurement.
{"formula": "NbVCo", "space_group": "Amm2", "property": "relaxed structure and formation energy", "method": {"name": "r²SCAN", "program": "dft", "known_error": "On magnetic metals in our tests, it missed measured formation enthalpies by 0.08 eV per atom and volumes by 2% on average. Its competing phases and elements may have used any of our builds. Put on one zero, their energies agreed within 0.13 meV per atom in nine of ten, but about one magnetic run in fifty ended in another state."}, "notes": ["A learned potential took the relaxation's first steps, and DFT finished it. No distortion of lower symmetry was looked for, except any that an order of spins or orbitals brings, so the crystal may be unstable against one.", "The hull is built from a list of measured and predicted phases of these elements, in the same method. Most of those were relaxed by a learned potential and then loosely by DFT, which in a few left the potential's cell as it was.", "In our tests the cohesive energies of 22 transition metals missed by 0.4 eV per atom on average, and a compound carries its elements' errors in proportion.", "The states at the Fermi level are averaged over about 0.1 eV.", "A label such as Nb1 counts that element's sites, in the structure's order.", "The formation energy is relative to bcc Nb, bcc V and ferromagnetic fcc Co (lower in r²SCAN than its usual form).", "Our list of phases has no other structure of this formula, so none was compared.", "The relaxed crystal is itself among the listed phases, one from the Materials Project.", "r²SCAN puts the magnetic metals Cr, Fe and Co too low in energy beside many of their compounds, so one that has been made can seem unstable, most of all where that element is among its competing phases. In our tests, the formation energies of CoSb, Co₂P, Zr₂Co, HfCo₂, FeGe, FeSi and Cr₃Si lay about 0.1 to 0.2 eV per atom above measured ones, but those of Pt's alloys with Cr or Fe (CrPt₃, FePt, FePt₃ and Fe₃Pt) lay about as far below.", "r²SCAN can give a metal moments that are too large, or that the real one lacks, and can choose the wrong order."], "values": {"formation_energy_eV_per_atom": -0.11, "energy_above_hull_meV_per_atom": 21, "cohesive_energy_eV_per_atom": 5.39, "band_gap_eV": 0.0, "states_at_fermi_level_per_eV_per_atom": 0.86, "unenhanced_sommerfeld_coefficient_mJ_per_K2_per_mol_of_atoms": 2.02, "density_g_per_cm3": 8.06, "volume_Å3_per_atom": 13.93, "magnetic_order": "antiferromagnetic", "kind_of_order_is_decided_in_this_method": true, "net_moment_μB_per_formula_unit": 0.0, "dimensions_of_bonding": 3, "is_polar": true, "nearest_neighbours_Å": {"V–Co": 2.4, "V–V": 2.4, "Co–Co": 2.42, "Nb–Co": 2.8}, "neighbours": {"Nb1": "5 Co (2 at 2.80 and 3 at 2.87 Å), 7 V at 2.85 to 2.93 Å and 4 Nb (1 at 2.98, 2 at 3.00 and 1 at 3.13 Å)", "Nb2": "7 Co (3 at 2.81, 2 at 2.90 and 2 at 2.91 Å), 5 V (1 at 2.86, 2 at 2.89 and 2 at 2.90 Å) and 4 Nb (1 at 2.97, 1 at 2.98 and 2 at 3.00 Å)", "V1 and V3": "4 V at 2.40 to 2.51 Å, 2 Co at 2.49 to 2.50 Å and 6 Nb at 2.86 to 2.93 Å [icosahedron]", "V2": "6 Co (2 at 2.40, 2 at 2.43 and 2 at 2.45 Å) and 6 Nb (2 at 2.85 and 4 at 2.89 Å) [icosahedron]", "Co1": "4 V (1 at 2.40, 1 at 2.49 and 2 at 2.50 Å), 2 Co at 2.46 Å and 6 Nb (1 at 2.81, 3 at 2.87 and 2 at 2.91 Å) [icosahedron]", "Co2": "4 Co (1 at 2.42, 2 at 2.46 and 1 at 2.53 Å), 2 V at 2.43 and 2.45 Å and 6 Nb (2 at 2.80, 2 at 2.81 and 2 at 2.90 Å) [icosahedron]"}, "lowest_mixture_of_other_formulas": [{"formula": "V3Co", "space_group": "Pm-3n", "share_of_atoms": 0.444, "formation_energy_eV_per_atom": -0.16, "structure_is_from": "the Materials Project"}, {"formula": "Nb2Co", "space_group": "I4/mcm", "share_of_atoms": 0.333, "formation_energy_eV_per_atom": -0.094, "structure_is_by_analogy": true}, {"formula": "NbCo", "space_group": "Pm-3m", "share_of_atoms": 0.222, "formation_energy_eV_per_atom": -0.127, "structure_is_from": "the Materials Project"}], "energy_above_that_mixture_meV_per_atom": 21}, "structure": {"cell": {"a": 8.03, "b": 4.95, "c": 8.408}, "sites": [["Nb", "4c", 0.1951, 0, 0], ["Nb", "4c", 0.315, 0, 0.3351], ["V", "2a", 0, 0, 0.494], ["V", "2b", 0.5, 0, 0.8261], ["V", "4d", 0, 0.246, 0.2484], ["Co", "4c", 0.2543, 0, 0.6636], ["Co", "4e", 0.5, 0.2442, 0.0763]], "relaxed_in": "r²SCAN", "before_relaxation": {"source": "a calculated one from the Materials Project", "space_group": "Amm2", "cell": {"a": 8.054, "b": 4.929, "c": 8.324}, "sites": [["Nb", "4c", 0.1963, 0, 0], ["Nb", "4c", 0.3162, 0, 0.3303], ["V", "2a", 0, 0, 0.4922], ["V", "2b", 0.5, 0, 0.8156], ["V", "4d", 0, 0.2491, 0.248], ["Co", "4c", 0.257, 0, 0.6594], ["Co", "4e", 0.5, 0.2465, 0.0633]]}}, "run_times": {"relaxation_and_ground_state": ["The learned potential PET-OMat, first guess at the structure, which DFT may not use (12 atoms): 12 s on 4 vCPUs (Intel Xeon).", "r²SCAN single point (12 atoms, 75 k-points, spin-polarised): 88 s on 4 vCPUs (Intel Xeon).", "r²SCAN single point (12 atoms, 288 k-points, spin-polarised, light settings): 40 s on 16 vCPUs (AMD EPYC).", "r²SCAN relaxation (12 atoms, 256 k-points, spin-polarised, 6 steps): 4.0 min on 4 vCPUs (Intel Xeon Platinum 8175M).", "r²SCAN relaxation, 2 runs (24 atoms, 128 k-points, spin-polarised, 5 steps): 67 to 73 s each on 16 vCPUs (AMD EPYC).", "r²SCAN single point, 2 runs (12 atoms): 29 s (288 k-points, light settings) and 2.6 min (600 k-points, spin-polarised) on 4 vCPUs (Intel Xeon).", "r²SCAN single point, 19 runs (spin-polarised): from 14 s (12 atoms, 288 k-points, light settings) to 2.6 min (24 atoms, 144 k-points, light settings) on 16 vCPUs (AMD EPYC), summing to 16 min.", "r²SCAN single point with band energies (24 atoms, 300 k-points, bands at 146 k-points, spin-polarised): 2.3 min on 16 vCPUs (AMD EPYC).", "Together these used 6.4 vCPU-hours."]}}